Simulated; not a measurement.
{"formula": "C26H6F4N4S4", "space_group": "P-1", "property": "orbital make-up of the electronic states", "method": {"name": "r²SCAN+rVV10, with Löwdin's projections of the states", "program": "our DFT code", "known_error": "In our tests on 61 crystals, our DFT code and VASP agreed within 0.05 eV on a centre and 1 point on a share nine times in ten, but another choice of orbitals often changes a share by 10 to 60% of itself, and typically moves a centre by 0.1 eV, or by 0.3 for an early metal's d and 0.7 for a metal's p."}, "notes": ["Our DFT code projects the states on free atoms' orbitals, made orthogonal by Löwdin's method, and our own script averages over energy, so counts and shares are approximate.", "A shell's centre is the mean energy of the middle 80% of its filled states, over all its element's atoms, and its marks are the means around their 10% and 90% points. Its count includes its share of the bonds, so a formally empty shell has one too.", "Energies are from the valence-band top, and states are counted down to −12 eV. A shell may have gaps between its marks, so its centre is a mean and needn't be a level. Weight in a distant band can pull a mark far out, and the centre too.", "The shares of the highest filled and the lowest empty state are means over any states that are degenerate with them. Those within 0.3 eV can differ, since a flatter band nearby can outweigh that state.", "The rest of the states lies in shells that aren't named, such as most elements' outer s, or in no orbital, as between the atoms."], "caution": "Some of these results are doubtful; see the notes after them.", "structure": {"cell": {"a": 7.628, "b": 7.768, "c": 9.337, "alpha": 99.32, "beta": 100.78, "gamma": 94.98}, "sites": [["C", "2i", 0.0256, 0.0551, 0.3708], ["C", "2i", 0.0358, 0.8348, 0.526], ["C", "2i", 0.0656, 0.8832, 0.3907], ["C", "2i", 0.1317, 0.7718, 0.2858], ["C", "2i", 0.1609, 0.8157, 0.1501], ["C", "2i", 0.1843, 0.6052, 0.3044], ["C", "2i", 0.2605, 0.4064, 0.9074], ["C", "2i", 0.2826, 0.2418, 0.9391], ["C", "2i", 0.3486, 0.1395, 0.8267], ["C", "2i", 0.3747, 0.2277, 0.7116], ["C", "2i", 0.4387, 0.1265, 0.5964], ["C", "2i", 0.4645, 0.9556, 0.6307], ["C", "2i", 0.4738, 0.1699, 0.4637], ["H", "2i", 0.2145, 0.5141, 0.9733], ["H", "2i", 0.2513, 0.199, 0.0369], ["H", "2i", 0.4513, 0.2976, 0.4361], ["N", "2i", 0.1906, 0.8384, 0.0369], ["N", "2i", 0.237, 0.4703, 0.3094], ["S", "2i", 0.3193, 0.4384, 0.7437], ["S", "2i", 0.4049, 0.9266, 0.7979], ["F", "2i", 0.0481, 0.1085, 0.2473], ["F", "2i", 0.0695, 0.6769, 0.5519]], "relaxed_in": "r²SCAN+rVV10", "starting_structure": "a measured one from the Crystallography Open Database"}, "values": {"filled_shells": {"C 2p": {"electrons_per_atom": 2.5, "centre_eV": -5.58, "lower_mark_eV": -9.8, "upper_mark_eV": -1.6}, "H 1s": {"electrons_per_atom": 0.7, "centre_eV": -6.68, "lower_mark_eV": -10.1, "upper_mark_eV": -4.1}, "N 2p": {"electrons_per_atom": 3.5, "centre_eV": -3.96, "lower_mark_eV": -5.1, "upper_mark_eV": -2.6}, "S 3p": {"electrons_per_atom": 3.7, "centre_eV": -3.76, "lower_mark_eV": -7.6, "upper_mark_eV": -0.7}, "F 2p": {"electrons_per_atom": 5.0, "centre_eV": -6.97, "lower_mark_eV": -9.9, "upper_mark_eV": -4.1}}, "shares_within_0.3_eV_of_the_valence_band_top_percent": {"C 2p": 59, "S 3p": 37, "N 2p": 3, "the rest": 1}, "shares_within_0.3_eV_of_the_conduction_band_bottom_percent": {"C 2p": 71, "N 2p": 24, "F 2p": 2, "S 3p": 1, "the rest": 1}, "shares_of_the_highest_filled_state_percent": {"C 2p": 75, "S 3p": 23, "the rest": 1}, "shares_of_the_lowest_empty_state_percent": {"C 2p": 66, "N 2p": 29, "F 2p": 3, "S 3p": 1, "the rest": 1}}, "ground_state": {"method": "r²SCAN+rVV10", "program": "our DFT code", "energy_above_hull_meV_per_atom": 400, "magnetic_order": "none"}, "notes_on_the_results": {"notes": ["What a shell has below the lowest energy that is counted, as in the 2s bands of N, O and F, is left out, so its count can be short. That limit may run through a band here, so the marks and centres of H 1s may depend on it.", "The remaining notes are on the crystal's structure and ground state.", "Its volume ends 6% smaller than in the measured structure from which it began. The calculation leaves out thermal and zero-point expansion.", "In r²SCAN+rVV10, a gap as narrow as this crystal's is often half the real one, or less."]}, "run_times": {"this_property": ["Our DFT code, r²SCAN+rVV10 single point with density of states (44 atoms, 4×4×4 k-mesh, 384-point k-mesh for the density of states): 2.1 min on 16 vCPUs (AMD EPYC)."]}}